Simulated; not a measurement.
{"formula": "LaFeF6", "space_group": "Fm-3m", "property": "effective masses", "method": {"name": "r²SCAN+U without spin–orbit coupling or phonons, as the bare bands' conductivity masses, averaged over each edge's carriers at 300 K", "program": "The DFT code and BoltzTraP2 26.3.1"}, "notes": ["The distance to the next band is the least at one k-point, among the states within 0.1 eV of the edge.", "The masses are averaged over magnetic domains.", "The moments are held in their order, which a real crystal may have lost at 300 K. Another order, even of nearly the same energy, can halve or double a heavy mass.", "These masses can depend strongly on the U, and with the same U two codes differed by a quarter in one of our tests. Real carriers in such a crystal may hop as small polarons, which are left out.", "The remaining notes are on the crystal's structure and ground state.", "In our tests on five chlorides and bromides, the gap in r²SCAN with a U was up to 1.5 eV too narrow. We have tested no fluoride, whose gap may be several eV too narrow.", "r²SCAN+U can choose the wrong magnetic order, or give one to a crystal that really has none."], "caution": "Some of these results are doubtful; see the notes after them.", "structure": {"cell": {"a": 8.541}, "sites": [["La", "4a", 0, 0, 0], ["Fe", "4b", 0.5, 0.5, 0.5], ["F", "24e", 0.2731, 0, 0]], "relaxed_in": "r²SCAN+U (U = 2.5 eV on Fe)", "starting_structure": "a calculated one from the Alexandria database"}, "values": {"electron_mass_mₑ": 31, "electron_density_of_states_mass_mₑ": 41, "effective_density_of_conduction_states_at_300_K_per_cm3": 6.7e+21, "distance_to_the_next_conduction_band_of_its_spin_eV": 0.0, "hole_mass_mₑ": 9.9, "hole_density_of_states_mass_mₑ": 14, "effective_density_of_valence_states_at_300_K_per_cm3": 1.3e+21, "distance_to_the_next_valence_band_of_its_spin_eV": 0.01}, "ground_state": {"method": "r²SCAN+U", "program": "dft", "energy_above_hull_meV_per_atom": 99, "magnetic_order": "antiferromagnetic"}, "notes_on_the_results": {"notes": ["Three bands of one spin meet at the conduction bottom, to within 5 meV.", "The magnetic cell is twice as large as the crystal's primitive cell. That folds the bands, so the next band can be the same one, brought from another wavevector."], "on_the_method": {"known_error": "We have no test on magnets or on bands as narrow as its electrons' and holes', whose masses depend strongly on the functional and the U, and whose real carriers often hop as small polarons."}}, "run_times": {"this_property": ["r²SCAN+U single point with band energies, 5 runs (16 atoms, 108 k-points, spin-polarised): from 7 s (bands at 7 k-points) to 43 s (bands at 320 k-points) on 16 vCPUs (AMD EPYC), summing to 2.0 min.", "r²SCAN+U single point with band energies (16 atoms, 108 k-points, bands at 1 k-point, spin-polarised): 12 s on 4 vCPUs (AMD EPYC).", "BoltzTraP2, band interpolation and Boltzmann transport (16 atoms, 10 bands, 137 irreducible k-points): 6 s on 4 vCPUs (Intel Xeon).", "Together these used 34 vCPU-minutes."]}}